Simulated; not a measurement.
{"fragment": "TaNI2", "formula": "TaNI2", "face": "ε-TaN(10-11)", "about": "Part of a network of reactions for the thermal atomic layer deposition of TaN on itself. The slab was cut from the crystal at rev-vdW-DF2's lattice (a = 5.210, c = 2.913 Å), and is 9.2 Å thick, with its lowest 58% of atoms held and N outermost. In rev-vdW-DF2 it had the lowest surface energy of 12 endings with the film's own formula, of 4 low-index faces that aren't polar, each in its smallest cell. In rev-vdW-DF2's tests of this slab with Cl, CO and an adatom, a finer k-mesh than the energies' moved an energy of adsorption by up to 0.02 eV (0.7%), a wider cell (where the site was the same) by 0.006 eV (0.3%), and more held layers by 0.03 eV (1.1%), where the percentages are of those energies' mean size. Vibrations are taken on a rigid slab, so by the reduced mass the stretch of a bond to one of its N, other than H's, can be a quarter or more too low. The film is taken to be this form of the crystal, though it may grow in another, or be amorphous.", "method": "Plane-wave PAW DFT. rev-vdW-DF2 made the structures and vibrations, from starts that learned potentials proposed, and r²SCAN+rVV10, optB88-vdW and RPBE are single points on those structures. optB88-vdW is close kin to rev-vdW-DF2, so their agreement shows little, and RPBE has no dispersion, so it binds large fragments too weakly. A star marks what is adsorbed. Each fragment is alone in its cell on a clean face, where a film that grows is crowded and rough. Energies are electronic, with no zero-point energy unless they say so. The slab is Ta48N48, with its lowest 56 atoms held, in a cell of 1.12 nm² by 25 Å, with a dipole correction. Its k-mesh is 2×2 shifted for structures and 3×3 shifted for energies, which are extrapolated from a Gaussian smearing of 0.2 eV. Each energy had a search for lower electronic states. rev-vdW-DF2's also tested for a magnet, and the other methods have spin only where it found one. Free molecules and solids were relaxed in rev-vdW-DF2 too, in cells and meshes of their own, and each method has one cutoff for them and the slab. Atoms count as bonded within 1.22 times the sum of their covalent radii plus 0.1 Å, and hollows of different stacking aren't told apart. Wavenumbers are with the slab held still, so by the reduced mass the stretch of a bond to one of its atoms is too low, by up to about half where that atom is much the lighter.", "search": "The learned potential PET-MAD relaxed 112 starts, which were made by docking it at random sites. It then tried 64 changes to the lowest. Another learned potential relaxed 144 more starts. DFT relaxed 5 of the proposed structures.", "known_errors": ["Against 9 binding energies of H, O and small molecules on Ru, Rh and Ir, derived from measurements, the mean absolute error was 0.33 eV (29% of the mean size) in rev-vdW-DF2, 0.49 (43%) in r²SCAN+rVV10, 0.33 (29%) in optB88-vdW and 0.29 (25%) in RPBE. In rev-vdW-DF2, all of them were too strong. RPBE's error is mostly that of NH₃ and two alkanes, which it binds too weakly or not at all. In rev-vdW-DF2, 7 differences between them of over 0.2 eV (0.61 on average) were 25% off, and 100% had the right sign. So rev-vdW-DF2 missed our pass mark (0.2 eV and 25%, with differences under 50% off and 85% right in sign). Trends between faces are barely tested. No measured case had a halogen, a precursor or a large ligand, or was on Mo or a compound.", "In all 26 whole reactions that were checked against tabulated enthalpies (of metal halides, carbonyls and RuO₄), all four methods put the way from the gaseous precursor to the film too far uphill, by a mean 1.6 to 1.9 eV a molecule (47% to 57% of the mean size). Their spread doesn't show this error, and how it's shared among the steps is unknown.", "A random 75 early fragments were searched again, about three times as hard and from another seed. In rev-vdW-DF2 that found a state over 0.1 eV lower (3% of a mean formation energy) in 6 of them, by at most 0.8 eV. The larger ones among them had had about 50 to 65 starts on PET-MAD, where later ones have 112."], "first_starts_that_became_something_else_on_PET-MAD": {"TaNI* + I*": 30}, "formation_energy_eV": {"reaction": "Ta(solid) + 2 HI(g) + NH3(g) → TaNI2* + 2.5 H2(g)", "rev-vdW-DF2": -5.54, "r²SCAN+rVV10": -5.94, "optB88-vdW": -5.88, "RPBE": -4.32, "range": "1.62 eV, 30% of their mean size (0.40 eV without RPBE)", "signs": "agree"}, "in_rev-vdW-DF2": {"bonded": "Ta to 1 N and 4 Ta; I to 1 Ta; N to 2 Ta", "bonds_to_the_slab_Å": {"Ta1–N(s)": [2.25], "Ta1–Ta(s)": [2.75, 3.04, 3.18, 3.26], "I3–Ta(s)": [2.88], "N4–Ta(s)": [2.06, 2.3]}, "own_bonds_Å": {"Ta1–I2": 2.71, "Ta1–I3": 2.83, "Ta1–N4": 1.89}, "bader_charge_e": -0.94, "bader_charges_e": {"Ta1": 1.43, "I2": -0.48, "I3": -0.47, "N4": -1.43}, "work_function_eV": {"clean": 4.28, "with_it": 4.6}, "d_band_centre_of_the_bonded_atoms_when_clean_eV": 0.9, "largest_move_of_a_slab_atom_Å": 0.23, "wavenumbers_cm-1": "31 32 41 60 87 113 132 163 181 283 513 719", "poses_and_their_eV_above_it_on_the_structures_mesh": [["Ta to 1 N and 4 Ta; I to 1 Ta; N to 2 Ta", 0.0], ["Ta to 2 N and 4 Ta; I to 2 Ta; I to 1 Ta; N to 2 Ta", 0.16], ["Ta to 2 N and 4 Ta; I to 1 Ta; N to 2 Ta", 0.21]], "structure_Å": "Ta1 0.00 0.00 1.30; I2 2.18 0.99 2.58; I3 -1.17 -2.37 2.30; N4 -1.33 1.28 0.89; Ta(s) 0.88 0.12 -1.31; Ta(s) -2.56 0.18 -0.72; Ta(s) -0.49 -2.42 -0.49; Ta(s) -0.50 2.61 -0.44; N(s) 1.24 -1.43 0.08"}, "doubts": ["Some of these results are doubtful; see the notes after them."], "notes_on_the_results": {"doubts": ["In DFT 2 of its 5 starts didn't stay whole, and the lowest of those became TaNI* + I*, so this minimum may be a high and short-lived one, whose energy is no guide to how strongly the face binds it."]}, "run_times": ["a search for a fragment's poses with the learned potential PET-MAD (100 atoms): 473 s on 16 vCPUs (Intel Xeon).", "relaxations with a learned potential, and not DFT (100 atoms): 15 s on one shared H100.", "rev-vdW-DF2 relaxation of a slab, 6 runs (96 to 100 atoms): 72 to 457 s each on 16 vCPUs (AMD EPYC, Intel Xeon).", "rev-vdW-DF2 single point on a slab, with a search for lower electronic states, 3 runs (96 to 100 atoms): 51 to 1,192 s each on 16 vCPUs (AMD EPYC, Intel Xeon).", "r²SCAN+rVV10 single point on a slab, with a search for lower electronic states, 2 runs (96 to 100 atoms): 270 to 514 s each on 16 vCPUs (AMD EPYC, Intel Xeon).", "optB88-vdW single point on a slab, with a search for lower electronic states, 2 runs (96 to 100 atoms): 78 to 90 s each on 16 vCPUs (AMD EPYC).", "RPBE single point on a slab, with a search for lower electronic states, 2 runs (96 to 100 atoms): 76 to 153 s each on 16 vCPUs (AMD EPYC, Intel Xeon).", "rev-vdW-DF2 force constants of an adsorbate by finite differences in the DFT code (100 atoms): 557 s on 16 vCPUs (AMD EPYC)."]}